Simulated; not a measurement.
{"formula": "Rh2Au2Zn3", "space_group": "R-3m", "property": "optical response and colour of a metal", "method": {"name": "r²SCAN", "program": "dft", "known_error": "In our tests on 21 metals, its reflectance near 633 nm missed the measured one by 4 percentage points in the median, but by 19 to 28 in copper, TiN and AuAl₂, and in an earlier test by 38 in VN."}, "notes": ["The spectrum is that of independent particles, without local fields or spin–orbit coupling. The free electrons' damping isn't calculated, but taken as 0.1 eV. The transitions between bands are smeared by 0.1 eV, and their lifetimes, which would smooth peaks and dips, are left out.", "A reflectance is a flat surface's at normal incidence, and the colour is that of its mirror reflection in daylight. They and ε are means over polarisations. The film is free-standing and has that mean ε, and the sunlight is AM1.5G. The sphere is far smaller than the wavelength, and a value for a range is a mean over photon energy.", "r²SCAN puts the filled d bands of Au too high, so any transitions from them begin too low, in a true metal by some tenths of an eV.", "The lowest plasmon is taken as the first energy at which ε₁ rises through zero with an ε₂ under 2, or under 5 if that zero is sharp."], "structure": {"cell": {"a": 4.222, "c": 20.684}, "sites": [["Rh", "6c", 0, 0, 0.3786], ["Au", "6c", 0, 0, 0.1287], ["Zn", "3a", 0, 0, 0], ["Zn", "6c", 0, 0, 0.2552]], "relaxed_in": "r²SCAN", "starting_structure": "a calculated one from the Alexandria database"}, "values": {"unscreened_plasma_energy_of_free_electrons_eV": 5.3, "least_unscreened_plasma_energy_over_polarisations_eV": 5.2, "polarisation_of_plasmon_and_onset": "none, as they are those of the mean ε", "lowest_plasmon_eV": null, "interband_onset_eV": null, "reflectance_percent": {"450 nm": 57, "550 nm": 58, "633 nm": 60, "650 nm": 60}, "permittivity_at_633_nm": {"ε1": -5.4, "ε2": 22}, "interband_ε2": {"0.5 eV": 32, "0.75 eV": 28, "1 eV": 26, "1.25 eV": 30, "1.5 eV": 28, "2 eV": 21, "3 eV": 11, "5 eV": 5.7}, "plasmonic_quality_−ε1/ε2_at_633_nm": 0.24, "colour_CIELAB": {"L*": 81, "a*": 1, "b*": 1, "C*": 2}, "sunlight_absorbed_by_an_opaque_piece_percent": 39, "daylight_through_a_10_nm_film_percent": 23, "width_of_hyperbolic_range_eV": 0.0, "absorption_of_a_small_sphere_in_water_um2_per_um3": {"400 to 700 nm": 17, "700 to 1350 nm": 5.0}, "mean_interband_ε2_from_800_to_2500_nm": 28}, "ground_state": {"method": "r²SCAN", "program": "dft", "energy_above_hull_meV_per_atom": 96, "magnetic_order": "none"}, "notes_on_the_results": {"notes": ["The free electrons' plasma energy is 5.30 eV (5.4 across c and 5.2 along c). The mean ε₁ first rises through zero at 6.39 eV, but with an ε₂ of 4.4 that is too damped to count as a plasmon. With such a loss a zero counts only if its width is under a fifth of its energy, and this one's width is more than that energy. The mean ε has no plasmon up to 24 eV.", "Up to 8 eV, the mean ε₂ of the transitions between bands has a local peak of 30 at 1.3 eV. It is already over 1 at 0.3 eV, the lowest energy that is looked at, so no onset is given.", "At 633 nm, depending on the polarisation, it reflects 61% across c and 58% along c, a contrast of 3 points.", "The absorption of a small sphere of it in water has no strong, clear peak between 0.5 and 5 eV, but rises to 83 μm² per μm³ by 5 eV. The sphere's plasmon needs ε₁ near −3.5 and a small ε₂.", "From 6.07 eV to 7.72 eV, ε₁ is negative for one polarisation and positive for another. But to count as hyperbolic it has to be larger in size than ε₂ in both, and no such range is 0.05 eV wide. Within that stretch it comes nearest at 6.52 eV, where ε is 0.38 + 4.3i across c and −0.42 + 4.7i along c."]}, "run_times": {"this_property": ["r²SCAN single point with independent-particle optics (7 atoms, 500 k-points, 98 bands, k·p interpolation between the k-points): 2.6 min on 4 vCPUs (Intel Xeon)."]}}